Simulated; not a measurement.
{"formula": "CaPd7Au4", "space_group": "P-1", "property": "Bader charges", "method": {"name": "r²SCAN, with Bader's analysis of the density", "program": "our DFT code", "known_error": "In our tests on over 100 crystals, our DFT code's and VASP's mean charges of an element differed by 0.01 e in the median, and by about 0.3 e at most, in perchlorates, where our DFT code's match a calculation with all the electrons."}, "notes": ["Sites are numbered by element in the order of the structure's list, and are given only where an element's atoms differ by 0.05 e or more.", "A Bader charge is not an oxidation state: in a salt it's usually smaller, and in an alloy it also counts how the atoms share the space.", "Our own script averages the atoms' charges, and gives any maximum of the density on a bond between two like atoms of a non-metal or metalloid to those atoms.", "Electrons between the atoms, as in an electride, count as an atom's unless the density has a maximum there.", "The values leave out spin–orbit coupling."], "structure": {"cell": {"a": 4.933, "b": 5.69, "c": 7.588, "alpha": 78.22, "beta": 71.26, "gamma": 89.8}, "sites": [["Ca", "1a", 0, 0, 0], ["Pd", "1c", 0, 0.5, 0], ["Pd", "2i", 0.1729, 0.9179, 0.3339], ["Pd", "2i", 0.3339, 0.333, 0.666], ["Pd", "2i", 0.4988, 0.2544, 0.9999], ["Au", "2i", 0.1654, 0.4226, 0.3286], ["Au", "2i", 0.338, 0.8292, 0.6651]], "relaxed_in": "r²SCAN", "starting_structure": "a calculated one from the Alexandria database"}, "values": {"mean_charges_e": {"Ca": 1.33, "Pd": -0.1, "Au": -0.16}, "charges_of_unlike_sites_e": {"Pd1": -0.14, "Pd2": -0.05, "Pd3": -0.05, "Pd4": -0.18, "Au1": -0.12, "Au2": -0.2}, "mean_basin_volumes_Å3": {"Ca": 11.0, "Pd": 16.4, "Au": 17.9}}, "ground_state": {"method": "r²SCAN", "program": "our DFT code", "energy_above_hull_meV_per_atom": 21, "magnetic_order": "none"}, "run_times": {"this_property": ["Our DFT code, r²SCAN single point with Bader charges (12 atoms, 480 k-points): 41 s on 16 vCPUs (AMD EPYC)."]}}